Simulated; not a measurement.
{"fragment": "TiF", "formula": "TiF", "face": "TiN(100)", "about": "Part of a network of reactions for the thermal atomic layer deposition of TiN on itself. The slab was cut from the crystal at rev-vdW-DF2's lattice (a = 4.230 Å), and is 6.4 Å thick, with its lowest 50% of atoms held and N and Ti outermost. In rev-vdW-DF2 it had the lowest surface energy of 6 endings with the film's own formula, of 6 low-index faces that aren't polar, each in its smallest cell. In rev-vdW-DF2's tests of this slab with Cl, CO and an adatom, a finer k-mesh than the energies' moved an energy of adsorption by up to 0.03 eV (1.4%), a wider cell (where the site was the same) by 0.010 eV (0.5%), and more held layers by 0.12 eV (6.2%), where the percentages are of those energies' mean size. Its low work function can bring the program's warning of density in the vacuum, but 7.5 Å more vacuum moved the energies of NH₃, NH₂ and Br by under 0.001 eV (0.1% of their binding). Vibrations are taken on a rigid slab, so by the reduced mass the stretch of a bond to one of its N, other than H's, can be a quarter or more too low.", "method": "Plane-wave PAW DFT. rev-vdW-DF2 made the structures and vibrations, from starts that learned potentials proposed, and r²SCAN+rVV10, optB88-vdW and RPBE are single points on those structures. optB88-vdW is close kin to rev-vdW-DF2, so their agreement shows little, and RPBE has no dispersion, so it binds large fragments too weakly. A star marks what is adsorbed. Each fragment is alone in its cell on a clean face, where a film that grows is crowded and rough. Energies are electronic, with no zero-point energy unless they say so. The slab is Ti48N48, with its lowest 48 atoms held, in a cell of 1.07 nm² by 22.5 Å, with a dipole correction. Its k-mesh is 2×2 shifted for structures and 3×3 for energies, which are extrapolated from a Gaussian smearing of 0.2 eV. Each energy had a search for lower electronic states. rev-vdW-DF2's also tested for a magnet, and the other methods have spin only where it found one. Free molecules and solids were relaxed in rev-vdW-DF2 too, in cells and meshes of their own, and each method has one cutoff for them and the slab. Atoms count as bonded within 1.22 times the sum of their covalent radii plus 0.1 Å, and hollows of different stacking aren't told apart. Wavenumbers are with the slab held still, so by the reduced mass the stretch of a bond to one of its atoms is too low, by up to about half where that atom is much the lighter.", "search": "The learned potential PET-MAD relaxed 40 starts, which were made by docking it at random sites. It then tried 16 changes to the lowest. Another learned potential relaxed 48 more starts. DFT relaxed 4 of the proposed structures.", "known_errors": ["Against 9 binding energies of H, O and small molecules on Ru, Rh and Ir, derived from measurements, the mean absolute error was 0.33 eV (29% of the mean size) in rev-vdW-DF2, 0.49 (43%) in r²SCAN+rVV10, 0.33 (29%) in optB88-vdW and 0.29 (25%) in RPBE. In rev-vdW-DF2, all of them were too strong. RPBE's error is mostly that of NH₃ and two alkanes, which it binds too weakly or not at all. In rev-vdW-DF2, 7 differences between them of over 0.2 eV (0.61 on average) were 25% off, and 100% had the right sign. So rev-vdW-DF2 missed our pass mark (0.2 eV and 25%, with differences under 50% off and 85% right in sign). Trends between faces are barely tested. No measured case had a halogen, a precursor or a large ligand, or was on Mo or a compound.", "In all 26 whole reactions that were checked against tabulated enthalpies (of metal halides, carbonyls and RuO₄), all four methods put the way from the gaseous precursor to the film too far uphill, by a mean 1.6 to 1.9 eV a molecule (47% to 57% of the mean size). Their spread doesn't show this error, and how it's shared among the steps is unknown.", "A random 75 early fragments were searched again, about three times as hard and from another seed. In rev-vdW-DF2 that found a state over 0.1 eV lower (3% of a mean formation energy) in 6 of them, by at most 0.8 eV. The larger ones among them had had about 50 to 65 starts on PET-MAD, where later ones have 112."], "formation_energy_eV": {"reaction": "Ti(solid) + HF(g) → TiF* + 0.5 H2(g)", "rev-vdW-DF2": -0.59, "r²SCAN+rVV10": -0.61, "optB88-vdW": -0.73, "RPBE": -0.28, "range": "0.45 eV, 81% of their mean size (0.14 eV without RPBE)", "signs": "agree"}, "in_rev-vdW-DF2": {"bonded": "Ti to 2 N and 2 Ti", "bonds_to_the_slab_Å": {"Ti1–N(s)": [2.06, 2.06], "Ti1–Ti(s)": [2.5, 2.5]}, "own_bonds_Å": {"Ti1–F2": 1.82}, "bader_charge_e": 0.59, "bader_charges_e": {"Ti1": 1.31, "F2": -0.72}, "work_function_eV": {"clean": 3.17, "with_it": 4.1}, "d_band_centre_of_the_bonded_atoms_when_clean_eV": 0.79, "largest_move_of_a_slab_atom_Å": 0.23, "wavenumbers_cm-1": "48 63 209 248 252 655", "poses_and_their_eV_above_it_on_the_structures_mesh": [["Ti to 2 N and 2 Ti", 0.0], ["Ti to 1 N and 4 Ti", 0.11], ["Ti to 1 N and 4 Ti; F to 1 Ti", 0.11]], "structure_Å": "Ti1 0.00 0.00 1.65; F2 0.00 0.00 3.48; Ti(s) -1.44 0.96 -0.15; Ti(s) 1.44 -0.96 -0.15; N(s) -0.79 -1.18 0.16; N(s) 0.79 1.18 0.16"}, "run_times": ["a search for a fragment's poses with the learned potential PET-MAD (98 atoms): 96 s on 16 vCPUs (AMD EPYC).", "relaxations with a learned potential, and not DFT (98 atoms): 5 s on one shared H100.", "rev-vdW-DF2 relaxation of a slab, 5 runs (96 to 98 atoms): 72 to 286 s each on 16 vCPUs (AMD EPYC, Intel Xeon).", "rev-vdW-DF2 single point on a slab, with a search for lower electronic states, 3 runs (96 to 98 atoms): 50 to 317 s each on 16 vCPUs (AMD EPYC, Intel Xeon).", "r²SCAN+rVV10 single point on a slab, with a search for lower electronic states, 2 runs (96 to 98 atoms): 131 to 301 s each on 16 vCPUs (AMD EPYC, Intel Xeon).", "optB88-vdW single point on a slab, with a search for lower electronic states, 2 runs (96 to 98 atoms): 91 to 105 s each on 16 vCPUs (Intel Xeon).", "RPBE single point on a slab, with a search for lower electronic states, 2 runs (96 to 98 atoms): 47 to 53 s each on 16 vCPUs (Intel Xeon).", "rev-vdW-DF2 force constants of an adsorbate by finite differences in the DFT code (98 atoms): 155 s on 16 vCPUs (AMD EPYC)."]}